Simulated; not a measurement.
{"formula": "KTlO2", "space_group": "R-3m", "property": "Seebeck coefficient against doping and temperature", "of": {"carriers": "electrons"}, "method": {"name": "Boltzmann equation at a constant relaxation time, on HSE06's bands with spin–orbit coupling, as our own script fitted them to its levels and r²SCAN's", "program": "Our DFT code and BoltzTraP2 26.3.1", "known_error": "In our only tests with gaps over 1 eV in r²SCAN, on three oxides and TiCoSb, whose gaps reach 2.2 eV, it fell short of all 14 measured coefficients, typically by a third."}, "notes": ["BoltzTraP2 interpolated the bands from 267 k-points that symmetry leaves distinct, and misses further points near the edges by about 1 meV.", "Each mass is that of one parabolic band with as many electrons and the same conductivity or Seebeck coefficient.", "The values without an axis are for grains of all orientations side by side.", "While one sign of carrier conducts, the coefficient depends on how the relaxation time changes with energy, and not on its length. The second set of values has scattering in proportion to the density of states, which in doped crystals missed measurements by more, nearly always falling short, and sometimes had the wrong sign.", "The highest power factor is sought among the dopings of 10¹⁷ to 10²¹ per cm³ that give the coefficient the carriers' own sign, and leave the Fermi level within 0.5 eV of the gap.", "Doping only moves the Fermi level in the static crystal's bands, which is crude at 10²¹ per cm³. Phonon drag and polarons are left out, and whether the crystal can be so doped or so heated isn't calculated.", "The remaining notes are on the crystal's structure and ground state.", "The gap in r²SCAN is typically 20 to 30% too narrow, by our tests."], "caution": "Some of these results are doubtful; see the notes after them.", "structure": {"cell": {"a": 3.449, "c": 18.302}, "sites": [["K", "3a", 0, 0, 0], ["Tl", "3b", 0, 0, 0.5], ["O", "6c", 0, 0, 0.232]], "relaxed_in": "r²SCAN", "starting_structure": "a calculated one from the Materials Project"}, "values": {"net_doping_per_cm3": [1e+18, 1e+19, 1e+20, 1e+21], "seebeck_coefficient_microvolt_per_K": {"300 K": [-349, -165, -47, null], "600 K": [-440, -247, -90, null], "900 K": [-495, -300, -127, null]}, "seebeck_coefficient_with_scattering_by_density_of_states_microvolt_per_K": {"300 K": [-299, -123, -26, null], "600 K": [-388, -198, -54, null], "900 K": [-440, -246, -81, null]}, "seebeck_coefficient_by_axis_microvolt_per_K": {"a": {"300 K": [-349, -165, -48, null], "600 K": [-441, -248, -92, null], "900 K": [-496, -301, -129, null]}, "c": {"300 K": [-347, -163, -46, null], "600 K": [-437, -244, -87, null], "900 K": [-491, -295, -122, null]}}, "conductivity_over_relaxation_time_1e18_per_ohm_m_s": {"300 K": [0.085, 0.84, 7.6, null], "600 K": [0.082, 0.81, 7.4, null], "900 K": [0.078, 0.77, 7.2, null]}, "conductivity_over_relaxation_time_by_axis_1e18_per_ohm_m_s": {"a": {"300 K": [0.094, 0.93, 8.5, null], "600 K": [0.09, 0.89, 8.3, null], "900 K": [0.087, 0.86, 8.1, null]}, "c": {"300 K": [0.068, 0.67, 5.8, null], "600 K": [0.064, 0.63, 5.7, null], "900 K": [0.06, 0.6, 5.4, null]}}, "fermi_level_above_the_conduction_band_bottom_eV": {"300 K": [-0.04, 0.04, 0.22, null], "600 K": [-0.13, 0.0, 0.21, null], "900 K": [-0.25, -0.06, 0.19, null]}, "conductivity_mass_in_electron_masses": {"300 K": [0.33, 0.34, 0.37, null], "600 K": [0.35, 0.35, 0.38, null], "900 K": [0.36, 0.36, 0.39, null]}, "seebeck_mass_in_electron_masses": {"300 K": [0.32, 0.33, 0.34, null], "600 K": [0.33, 0.33, 0.34, null], "900 K": [0.34, 0.34, 0.35, null]}, "highest_power_factor_over_relaxation_time_1e10_W_per_m_K2_s": {"300 K": 2.3, "600 K": 6.5, "900 K": 12}, "doping_at_that_power_factor_per_cm3": {"300 K": 2e+19, "600 K": 5e+19, "900 K": 9e+19}, "seebeck_coefficient_at_that_power_factor_microvolt_per_K": {"300 K": -128, "600 K": -134, "900 K": -137}, "gap_of_these_bands_eV": 2.04}, "ground_state": {"method": "r²SCAN", "program": "our DFT code", "energy_above_hull_meV_per_atom": 0, "magnetic_order": "none"}, "repeats": [{"of": "Boltzmann transport at a constant relaxation time", "report": ["Where the record gives no value, any figure that this repeat has for it isn't a value either.", "VASP repeated HSE06, without spin–orbit coupling and on a coarser k-mesh, at 61 of the fit's k-points, chiefly those near the carriers' band edges. Its levels near the edges there differ from our DFT code's by up to 9 meV, and the fit was made again with those differences added. What the finer mesh and the coupling do to the bands is still our DFT code's, and is unchecked. The interpolation, the sums and what is assumed of the scattering are the same for both codes.", "The bands then have a gap of 2.03 eV.", "At the same dopings, the Seebeck coefficients in μV/K are −348, −165, −47 and none at 300 K; −440, −248, −91 and none at 600 K; −495, −300, −127 and none at 900 K.", "The doped conductivities over the relaxation time, in 10¹⁸/(Ω m s), are 0.085, 0.84, 7.6 and none at 300 K; 0.081, 0.8, 7.4 and none at 600 K; 0.078, 0.77, 7.2 and none at 900 K."], "run_times": {"this_calculation": ["Our DFT code, HSE06 single point with band energies, 11 runs (4 atoms, 49 k-points): from 6 s to 9 s (both of those: bands at 5 k-points) on 16 vCPUs (Intel Xeon), summing to 86 s.", "BoltzTraP2, band interpolation and Boltzmann transport (4 atoms, 6 bands, 267 irreducible k-points): 9 s on 4 vCPUs (AMD EPYC).", "BoltzTraP2, band interpolation and search for valleys (4 atoms, 6 bands, 267 irreducible k-points): 5 s on 4 vCPUs (AMD EPYC)."]}}], "notes_on_the_results": {"notes": ["The bands are r²SCAN's, corrected by a fit to HSE06's own levels at 64 k-points. Near the edges the fit misses a point that is left out of it by about 2 meV, on average.", "The bands have a gap of 2.04 eV, against a gap of 1.25 eV in r²SCAN with spin–orbit coupling.", "Within 0.3 eV of their bottom, the conduction bands have minima at Γ (one valley).", "A null Seebeck coefficient at one doping is where the Fermi level would lie over 0.5 eV beyond the gap, which wasn't calculated."]}, "run_times": {"this_property": ["Our DFT code, r²SCAN+SOC single point with band energies, 5 runs (4 atoms, 196 k-points): from 11 s (bands at 20 k-points) to 19 s (bands at 80 k-points) on 4 vCPUs (Intel Xeon), summing to 67 s.", "Our DFT code, r²SCAN+SOC single point with band energies (4 atoms, 196 k-points, bands at 174 k-points): 12 s on 16 vCPUs (Intel Xeon).", "Our DFT code, HSE06+SOC single point with band energies, 2 runs (4 atoms, 108 k-points, light settings): 45 s (bands at 20 k-points) and 53 s (bands at 28 k-points) on 16 vCPUs (Intel Xeon).", "BoltzTraP2, band interpolation and Boltzmann transport (4 atoms, 6 bands, 267 irreducible k-points): 8 s on 4 vCPUs (AMD EPYC).", "BoltzTraP2, band interpolation and search for valleys (4 atoms, 6 bands, 267 irreducible k-points): 6 s on 4 vCPUs (AMD EPYC)."]}}